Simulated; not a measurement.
{"formula": "Tl5NpSe4", "space_group": "C2/m", "property": "band gap", "method": {"name": "HSE06, without phonons or spin–orbit coupling", "program": "dft", "known_error": "We have no test on such magnets, and in our tests on four magnetic dioxides of actinides HSE06 missed the measured gap by 0.3 eV on average."}, "notes": ["The least direct gap is taken within one spin.", "Spin–orbit coupling, which is left out, may narrow or close this gap.", "In our tests on 202 insulators with thallium, it took 0.15 eV off the gap in the median, and up to 1.0.", "HSE06's band edges were sought on its k-mesh, at points where the ground state's bands lie at or near their edges, and where its own levels pointed to a narrower gap. So a place that symmetry doesn't fix is usually taken from those bands, and is only rough.", "HSE06 with spin–orbit coupling isn't set up here for magnets.", "Coordinates of k are in the reciprocal axes of the conventional cell.", "The remaining notes are on the crystal's structure and ground state.", "A partly filled 5f shell has several states in r²SCAN, and a calculation can end in one that is up to 0.1 eV per atom above the lowest, with another gap and another ranking of the magnetic orders.", "The ground state's moments on neptunium are the spins alone, without the orbital moments that spin–orbit coupling brings. The real moments on neptunium, and their order, may be quite different, or they may vanish.", "r²SCAN puts the filled 5f levels of neptunium too high and the empty ones too low, which can close a gap, and then makes its magnetic order unreliable.", "r²SCAN+rVV10 can give a metal moments that are too large, or that the real one lacks, and can choose the wrong order."], "caution": "Some of these results are doubtful; see the notes after them.", "structure": {"cell": {"a": 18.67, "b": 4.318, "c": 8.517, "beta": 116.04}, "sites": [["Tl", "2a", 0, 0, 0], ["Tl", "4i", 0.291, 0, 0.1839], ["Tl", "4i", 0.3511, 0, 0.72], ["Np", "2c", 0, 0, 0.5], ["Se", "4i", 0.1636, 0, 0.5377], ["Se", "4i", 0.4573, 0, 0.2389]], "relaxed_in": "r²SCAN+rVV10", "starting_structure": "a calculated one from the Alexandria database"}, "values": {"band_gap_eV": 0.5, "gap_type": "indirect", "valence_top_at": "zone-boundary point k = (1, 0, −0.5)", "conduction_bottom_at": "near k = (0.71, 0.42, −0.21)", "least_direct_gap_eV": 1.01, "least_direct_gap_at": "near k = (0.71, 0.42, −0.21)", "band_gap_with_spin_orbit_eV": null}, "ground_state": {"method": "r²SCAN+rVV10", "program": "dft", "energy_above_hull_meV_per_atom": 18, "band_gap_eV": 0.0, "band_gap_with_spin_orbit_eV": 0.0, "magnetic_order": "ferromagnetic", "kind_of_order_is_decided_in_this_method": false}, "notes_on_the_results": {"notes": ["Both edges belong to the majority spin.", "HSE06's state is the lower of two that were found with the d or f orbitals filled differently, by 7 meV per atom.", "The remaining notes are on the crystal's structure and ground state.", "The magnetic order is undecided, since the lowest states are too close to rank with confidence.", "The magnetic order is in doubt, since the runs that ranked the orders may have filled the orbitals differently.", "The ground state's bands, in r²SCAN+rVV10, touch or overlap only slightly, and that functional can close a real gap.", "Spin–orbit coupling takes the ground state's density of states at the Fermi level from 0.15 to 0.30 per eV per atom."]}, "run_times": {"this_property": ["HSE06 single point with band energies, 2 runs (10 atoms, 80 k-points, bands at 5 k-points, spin-polarised): 13 to 19 min each on 32 vCPUs (Intel Xeon).", "PBEsol+U single point, 2 runs (10 atoms, 10 k-points, spin-polarised): 16 to 50 s each on 4 vCPUs (Intel Xeon).", "PBEsol+U search for the lowest filling of the orbitals (10 atoms, 10 k-points, spin-polarised, light settings): 93 s on 4 vCPUs (Intel Xeon).", "Together these used 17 vCPU-hours."]}}